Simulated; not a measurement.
{"formula": "In3AlSb4", "space_group": "P-43m", "property": "relaxed structure and formation energy", "method": {"name": "r²SCAN+rVV10", "program": "dft", "known_error": "On compounds with a large volume per atom in our tests, it missed measured formation enthalpies by 0.06 eV per atom and volumes by 1.7% on average. Its competing phases and elements may have used one too. Put on one zero, their energies agreed within 0.13 meV per atom in nine of ten, but about one magnetic run in fifty ended in another state."}, "notes": ["A learned potential took the relaxation's first steps, and DFT finished it. No distortion of lower symmetry was looked for, except any that an order of spins or orbitals brings, so the crystal may be unstable against one.", "The values with spin–orbit coupling rest on a further run, with no atom moved. All the others leave it out.", "The hull is built from a list of measured and predicted phases of these elements, in the same method. Most of those were relaxed by a learned potential and then loosely by DFT, which in a few left the potential's cell as it was.", "The formation energy is relative to fcc In, fcc Al and rhombohedral Sb.", "Without spin–orbit coupling, a narrow gap in r²SCAN+rVV10 of a compound of Sb, Te, Hg or Tl can be too wide as well as too narrow.", "With spin–orbit coupling a gap in r²SCAN+rVV10 is usually too narrow, so it needn't be nearer the real one than the gap without."], "caution": "Some of these results are doubtful; see the notes after them.", "values": {"formation_energy_eV_per_atom": -0.205, "energy_above_hull_meV_per_atom": 6, "cohesive_energy_eV_per_atom": 3.06, "band_gap_eV": 0.59, "gap_is_direct": true, "least_direct_gap_eV": 0.59, "density_g_per_cm3": 5.37, "volume_Å3_per_atom": 33.19, "magnetic_order": "none", "formation_energy_with_spin_orbit_eV_per_atom": -0.206, "band_gap_with_spin_orbit_eV": 0.38, "least_direct_gap_with_spin_orbit_eV": 0.38, "dimensions_of_bonding": 3, "is_polar": false, "nearest_neighbours_Å": {"Al–Sb": 2.69, "In–Sb": 2.82}, "neighbours": {"In": "4 Sb at 2.82 Å [tetrahedron]", "Al": "4 Sb at 2.69 Å [tetrahedron]", "Sb": "1 Al at 2.69 Å and 3 In at 2.82 Å"}, "lowest_mixture_of_other_formulas": [{"formula": "InSb", "space_group": "F-43m", "share_of_atoms": 0.5, "formation_energy_eV_per_atom": -0.201, "structure_is_from": "the Materials Project"}, {"formula": "InAlSb2", "space_group": "I-42d", "share_of_atoms": 0.5, "formation_energy_eV_per_atom": -0.221, "structure_is_from": "Alexandria"}], "energy_above_that_mixture_meV_per_atom": 6}, "structure": {"cell": {"a": 6.427}, "sites": [["In", "3c", 0, 0.5, 0.5], ["Al", "1a", 0, 0, 0], ["Sb", "4e", 0.2415, 0.2415, 0.2415]], "relaxed_in": "r²SCAN+rVV10", "before_relaxation": {"source": "an ordered model of a disordered alloy, made by putting other elements into a structure from the Materials Project or the Crystallography Open Database and relaxing it with the learned potential PET-OMat", "space_group": "P-43m", "cell": {"a": 6.532}, "sites": [["In", "3c", 0, 0.5, 0.5], ["Al", "1a", 0, 0, 0], ["Sb", "4e", 0.2412, 0.2412, 0.2412]]}}, "notes_on_the_results": {"notes": ["With a gap as narrow as this crystal's, r²SCAN+rVV10 can put the wrong valley lowest, as it does in Ge.", "Another structure of this formula, one built by analogy with a form of In₃GaSb₄, in space group I-42m, lies 5 meV per atom below the crystal. That structure has a formation energy of −0.210 eV per atom and 33.1 Å³ per atom, and is listed with 8 atoms in its primitive cell. On its own mesh of k-points, that structure's gap is 0.6 eV in r²SCAN+rVV10 (a full calculation, which looks between those k-points, may find it up to 1 eV narrower, or closed).", "No moments survive from a start with parallel spins.", "The band gap is direct, at Γ."]}, "run_times": {"relaxation_and_ground_state": ["The learned potential PET-MAD, first guess at the structure, which DFT may not use (8 atoms): 12 s on 4 vCPUs (AMD EPYC).", "r²SCAN+rVV10 single point, 3 runs (8 atoms): from 8 s (54 k-points) to 16 s (32 k-points, spin-polarised) on 4 vCPUs (Intel Xeon), summing to 37 s.", "r²SCAN+rVV10 relaxation (8 atoms, 5×5×5 k-mesh, 4 steps): 14 s on 4 vCPUs (AMD EPYC).", "r²SCAN+rVV10 single point with band energies, 2 runs (8 atoms, 5×5×5 k-mesh): 14 s (bands at 14 k-points) and 23 s (bands at 36 k-points) on 4 vCPUs (Intel Xeon).", "r²SCAN+rVV10+SOC single point with band energies, 2 runs (8 atoms, 54 k-points): 10 s (bands at 8 k-points) and 10 s (with a search for the band edges over many further k-points) on 16 vCPUs (AMD EPYC).", "Together these used 12 vCPU-minutes."]}}